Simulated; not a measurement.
{"formula": "CsNaFeO3", "space_group": "Cmcm", "property": "electric field gradients and quadrupole couplings", "method": {"name": "r²SCAN+U (U = 2.5 eV on Fe)", "program": "dft", "known_error": "In our tests on 74 crystals, none a known magnet or with a U, 83 quadrupole couplings lay typically 10% from the measured ones, but small ones can be far off, and in four salts with nearly degenerate d orbitals Fe's Mössbauer splittings were mostly 1.6 to 3 times too large."}, "notes": ["The gradients are for atoms at rest. Vzz is the tensor's principal value of largest size. A coupling is the size of eQVzz/h, for the isotope's tabulated quadrupole moment Q (Stone, IAEA, INDC(NDS)-0833, 2021). A site's number counts its element's sites in the structure's order.", "The gradients are those of the magnetic state, whose order, uneven filling of the orbitals or slight distortion can give a site a gradient or an asymmetry that the structure's symmetry forbids. Where it makes a site's atoms differ, the largest is given. An NQR line leaves out the hyperfine field of that order, which would split it.", "The remaining notes are on the crystal's structure and ground state.", "In our tests on oxides, the gap in r²SCAN with a U missed measured ones by 0.5 eV on average, and was about as often too wide as too narrow.", "r²SCAN+U can choose the wrong magnetic order, or give one to a crystal that really has none."], "caution": "Some of these results are doubtful; see the notes after them.", "values": {"sites": {"Cs": {"Vzz_1e21_V_per_m2": 15.5, "asymmetry": 0.01, "isotope": "133Cs", "quadrupole_coupling_size_MHz": 1.29, "highest_NQR_line_MHz": 0.276}, "Na": {"Vzz_1e21_V_per_m2": 0.71, "asymmetry": 0.82, "Vzz_axis": "along c", "isotope": "23Na", "quadrupole_coupling_size_MHz": 1.78, "highest_NQR_line_MHz": 0.987}, "Fe": {"Vzz_1e21_V_per_m2": -10.9, "asymmetry": 0.34}, "O1": {"Vzz_1e21_V_per_m2": 3.37, "asymmetry": 0.65, "isotope": "17O", "quadrupole_coupling_size_MHz": 2.09, "highest_NQR_line_MHz": 0.585}, "O2": {"Vzz_1e21_V_per_m2": -7.99, "asymmetry": 0.25, "isotope": "17O", "quadrupole_coupling_size_MHz": 4.94, "highest_NQR_line_MHz": 1.47}}}, "structure": {"cell": {"a": 5.913, "b": 11.185, "c": 5.54}, "sites": [["Cs", "4c", 0, 0.2339, 0.25], ["Na", "4c", 0, 0.9167, 0.25], ["Fe", "4c", 0, 0.542, 0.25], ["O", "4c", 0, 0.7042, 0.25], ["O", "8e", 0.2919, 0, 0]], "relaxed_in": "r²SCAN+U (U = 2.5 eV on Fe)", "starting_structure": "a calculated one from the Alexandria database"}, "ground_state": {"method": "r²SCAN+U", "program": "dft", "energy_above_hull_meV_per_atom": 59, "magnetic_order": "antiferromagnetic"}, "notes_on_the_results": {"notes": ["Where the asymmetry is near 1, Vzz's sign and axis say little.", "The remaining notes are on the crystal's structure and ground state.", "Against the structure on which the magnetic orders were first compared, the lowest one's relaxation strains the crystal by up to 1.1% and shifts atoms by up to 0.05 Å.", "The electrons with a U may settle in several states, and this is the lowest that a search found in this cell."]}, "run_times": {"this_property": ["r²SCAN+U single point with electric field gradients (24 atoms, 128 k-points, spin-polarised): 76 s on 16 vCPUs (Intel Xeon)."]}}